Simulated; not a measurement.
{"formula": "WOCl4", "space_group": "I4", "property": "the optical frequencies, with the atoms that move in each", "method": {"name": "lattice dynamics at Γ, starting from the crystal as relaxed in PBE0", "program": "our DFT code", "run_in": "PBE0", "as_run": ["Our DFT code calculated the vibrations at Γ by perturbation theory in PBE0, for the relaxed crystal."], "in_general": "The harmonic frequencies at the zone centre of the primitive cell are calculated in the ground state's own method and magnetic order, for a metal or an insulator. They leave out the longitudinal shift, anharmonicity and the rest of the zone, so they can't show that a crystal is stable. Against 15 or more crystals' measurements, r²SCAN's and HSE06's highest frequency was typically 2 or 3% off, more if soft. Our DFT code gives the force constants, or VASP the forces on displaced atoms, from which our own scripts take them. The scripts impose the crystal's symmetry and the acoustic sum rule, and find the modes."}, "notes": ["Our DFT code calculated the vibrations at Γ by perturbation theory in PBE0, for the relaxed crystal."], "caution": "Some of these results are doubtful; see the notes after them.", "structure": {"cell": {"a": 9.606, "c": 3.995}, "sites": [["W", "2a", 0, 0, 0], ["O", "2a", 0, 0, 0.4265], ["Cl", "8c", 0.0523, 0.7709, 0.9145]], "relaxed_in": "PBE0", "starting_structure": "a measured one from the Crystallography Open Database"}, "values": {"lowest_optical_vibration_at_Γ_in_cm⁻¹": 22, "highest_vibration_at_Γ_without_the_longitudinal_shift_in_cm⁻¹": 897}, "notes_on_the_results": {"notes": ["Optical vibrations at Γ in cm⁻¹, each with the element that has the largest share of its kinetic energy: 22 (100% Cl), 100 (100% Cl), 118 (×2, 93% Cl), 136 (×2, 85% Cl), 175 (60% Cl), 212 (100% Cl), 328 (100% Cl), 339 (×2, 89% O), 373 (×2, 79% Cl), 403 (98% Cl), 897 (93% O). In a polar crystal these are the transverse frequencies.", "Each element's frequency in cm⁻¹, if one of its atoms moved in every primitive cell, all in step, with the other atoms held, as a root mean square over sites and directions: W 225, O 566 and Cl 228. That leaves out the forces between an atom and its own copies, the nearest 4.0 Å away, so an atom that moved alone could be far faster. The root mean square of all the frequencies at Γ, with the three acoustic ones as zero, is 310 cm⁻¹."], "on_the_method": {"caveats": ["Its layers, chains or molecules are all but unbound in this functional, so its volume probably depends on where the relaxation stopped."]}}, "run_times": {"this_calculation": ["Our DFT code, PBE0 DFPT Γ-point phonons with their ground state (6 atoms, 81 k-points): 5.9 min on 32 vCPUs (AMD EPYC)."]}}